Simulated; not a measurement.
{"formula": "Na2Li2TiS4", "space_group": "I-42m", "property": "band gap", "method": {"name": "HSE06, without phonons or spin–orbit coupling, but for the values that name the coupling", "program": "dft", "known_error": "In our tests on 150 semiconductors to which it gave 1 to 4 eV, HSE06 missed the measured gap by 0.3 eV on average, and was up to about 1 eV too narrow in ionic ones."}, "notes": ["HSE06's band edges were sought on its k-mesh, at points where the ground state's bands lie at or near their edges, and where its own levels pointed to a narrower gap. So a place that symmetry doesn't fix is usually taken from those bands, and is only rough.", "Coordinates of k are in the reciprocal axes of the conventional cell."], "values": {"band_gap_eV": 3.74, "gap_type": "indirect", "valence_top_at": "near k = (0.49, 0, 0.04)", "conduction_bottom_at": "zone-boundary point k = (0, 0, 1)", "least_direct_gap_eV": 3.96, "least_direct_gap_at": "zone-boundary point k = (0.5, 0, 0.5)", "band_gap_with_spin_orbit_eV": 3.74}, "structure": {"cell": {"a": 6.042, "c": 11.985}, "sites": [["Na", "4e", 0, 0, 0.2838], ["Li", "4c", 0, 0.5, 0], ["Ti", "2a", 0, 0, 0], ["S", "8i", 0.2186, 0.2186, 0.1047]], "relaxed_in": "r²SCAN", "starting_structure": "a calculated one, made by putting other elements into a structure from the Materials Project or the Crystallography Open Database and relaxing it with the learned potential PET-OMat"}, "ground_state": {"method": "r²SCAN", "program": "dft", "energy_above_hull_meV_per_atom": 24, "band_gap_eV": 2.96, "magnetic_order": "none"}, "notes_on_the_results": {"notes": ["Spin–orbit coupling doesn't change the gap in r²SCAN on this structure, and so is taken not to change HSE06's."]}, "run_times": {"this_property": ["HSE06 single point with band energies (9 atoms, 75 k-points, bands at 8 k-points): 19 s on 16 vCPUs (Intel Xeon).", "r²SCAN+SOC single point with band energies (9 atoms, 75 k-points, with a search for the band edges over many further k-points): 22 s on 16 vCPUs (Intel Xeon).", "Together these used 11 vCPU-minutes.", "Of these, the runs added for a study of the band edges with spin–orbit coupling (methods run: r²SCAN+SOC) used 5.9 vCPU-minutes.", "A calculation may also rest on runs that weren't added for it."]}}